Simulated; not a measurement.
{"formula": "K2HfH6", "space_group": "P-62m", "property": "point defect", "of": {"defect": "Nb on Hf's site"}, "method": {"name": "r²SCAN supercell at one k-point, searched from several starting structures in PBEsol, corrected for its size, and set against HSE06's band edges", "program": "VASP 6.6.1, with our DFT code for the band edges and the permittivity, and pydefect 0.10.1 for the correction"}, "notes": ["Charges from +1 to −1 were calculated, in a supercell of 81 atoms whose images lie 9.8 Å apart. There, at one mean-value k-point, away from Γ, VASP relaxed 14 defect structures with PBEsol, and then, with r²SCAN, the best at each charge that the defect held. A relaxation stops, often at its first step in the second functional, once it is predicted to gain under 4 meV more in the first or 8 meV in the second, and that gain is counted. One that runs out of steps may have up to 50 meV left. The size correction (after Kumagai and Oba) uses a static permittivity of 5.9 to 8.9 by axis.", "Where Nb has a partly filled d or f shell, its levels are less sure, since r²SCAN misplaces such a shell.", "Each charge's spin was chosen at a k-point that splits degenerate levels, and in PBEsol unless another came close there, so a higher one may be the true one. Only the nearest neighbours are listed, so longer bonds may be left out. HSE06 often makes so wide a gap too narrow, by a few tenths of an eV or, in the widest, by over 2 eV, so levels may lie further from one edge or both than is given, and one just inside the true gap may be missed. The edges' error also passes into the formation energies of charged states, and of those with a shallow or localised carrier.", "The remaining notes are on the crystal's structure and ground state.", "The gap in r²SCAN is typically 20 to 30% too narrow, by our tests."], "caution": "Some of these results are doubtful; see the notes after them.", "values": {"host_band_gap_eV": 4.88, "stable_charges": [1, 0, -1], "transition_levels": [{"charges": "+1/0", "above_valence_band_eV": 3.79, "below_conduction_band_eV": 1.09}, {"charges": "0/-1", "above_valence_band_eV": 4.15, "below_conduction_band_eV": 0.73}], "formation_energy_with_fermi_level_at_valence_band_top_eV": {"+1": -1.99, "0": 1.8, "-1": 5.95}, "formation_energy_with_fermi_level_in_mid_gap_eV": 0.45, "growth_for_these_energies": {"chemical_potentials_from_elements_at_0_K_eV": {"Nb": -0.03, "Hf": -0.47}, "in_equilibrium_with": ["solid KH from the Materials Project", "solid HfH₂ from the Materials Project", "solid Nb₄H₃ (structure by analogy)"]}, "unpaired_electrons": {"+1": 0, "0": 1, "-1": 0}, "capture_of_a_carrier": {"charge_before": 0, "captures": "hole", "zero_phonon_line_eV": 3.79, "relaxation_energy_eV": 0.46, "mean_phonon_energy_meV": 141, "huang_rhys_factor": null, "classical_barrier_to_nonradiative_capture_eV": 6.03, "emission_peak_if_radiative_eV": 3.33, "emission_width_at_300_K_eV": 0.6}}, "structure": {"cell": {"a": 6.318, "c": 3.257}, "sites": [["K", "2c", "1/3", "2/3", 0], ["Hf", "1b", 0, 0, 0.5], ["H", "3f", 0.1972, 0, 0], ["H", "3g", 0.6916, 0, 0.5]], "relaxed_in": "r²SCAN", "starting_structure": "a guess, made by putting other elements into another crystal's structure, and relaxing or resizing it with learned potentials"}, "ground_state": {"method": "r²SCAN", "program": "our DFT code", "energy_above_hull_meV_per_atom": 0, "magnetic_order": "none"}, "notes_on_the_results": {"notes": ["Aligned by the mean electrostatic potential, HSE06's valence-band top lies 0.40 eV below r²SCAN's, and its conduction-band bottom 0.26 eV above r²SCAN's, whose gap is 4.23 eV with the supercell's settings. These values leave out spin–orbit coupling, which narrows the ground state's gap by 0.10 eV. Unless it is said below, a deep level stays put while those edges move, so its depth changes by that edge's shift.", "At a charge of +1, it has 9 H at 1.82 to 1.92 Å, where Hf had 9 H at 1.95 to 2.05 Å. At a charge of 0, with one unpaired electron and 49% of the atoms' spin on one Nb, it has 9 H at 1.83 to 1.96 Å, where Hf had 9 H at 1.95 to 2.05 Å. At a charge of −1, it has 8 H at 1.87 to 1.96 Å, where Hf had 9 H at 1.95 to 2.05 Å (of which 1 H is now 3.74 Å away), and one H atom has moved 1.6 Å away from the defect's site.", "By these energies the crystal can't form from H₂ at 1000 K and 1 bar (−0.71 eV for H), so the growth that needs the least of that gas is taken, whether or not it is the best.", "At a charge of 0 the defect can capture a hole from the valence-band top, which frees 3.79 eV. The atoms then move, by 1.4 amu^½ Å in mass-weighted distance, and give 0.46 eV to phonons, so the emission peaks at 3.33 eV. Of that relaxation, 0.25 eV is the correction for the cell's size, mostly for the ions' polarisation beyond it. The motion and its forces are only those within the cell. By the forces that set off that motion, the phonons' mean energy is 141 meV, and so the Huang–Rhys factor is 3.3. That makes the band 0.60 eV wide at half its height in the cold, and 0.60 eV at 300 K. The two states' parabolas cross 6.0 eV up, which is the classical barrier to capture without light. Any error in HSE06's gap passes into these energies. Stiff modes rule the phonons' mean energy, and far softer ones the atoms' motion, so that Huang–Rhys factor can't be trusted. This isn't the light of a transition within Nb's own d or f shells, which wasn't calculated. The hole is taken from its band's edge, though by this method it first traps itself in this crystal, by 0.85 eV, which would lower the zero-phonon line by as much. In our tests in GaN, this method's emission peaks were 0.15 to 0.9 eV too low.", "With the Fermi level less than 1.99 eV above the valence-band top its energy is below zero, so it would form until it had pushed the Fermi level back."], "on_the_method": {"known_error": "Twenty donors' levels were 0.15 eV from measured ones on average, but the seven deeper than 0.1 eV were 0.4 off and the worst 1.4; formation energies were 0.5 eV off for Schottky and Frenkel pairs, nearly all in halides, and a like calculation of neutral oxygen vacancies was 0.8 eV off."}}, "run_times": {"this_property": ["Our DFT code, r²SCAN single point (9 atoms, 112 k-points): 7 s on 4 vCPUs (Intel Xeon).", "Our DFT code, HSE06 single point with band energies (9 atoms, 54 k-points, bands at 4 k-points): 17 s on 16 vCPUs (Intel Xeon).", "Our DFT code, r²SCAN single point with band energies (9 atoms, 225 k-points, bands at 4 k-points): 13 s on 4 vCPUs (Intel Xeon).", "Our DFT code, r²SCAN DFPT Γ-point phonons, permittivity and Born charges with their ground state (9 atoms, 112 k-points, further k-points of its own for the field's response): 12 s on 16 vCPUs (Intel Xeon).", "pydefect, finite-size charge corrections, 16 runs: 2 to 3 s each on 4 vCPUs, summing to 39 s.", "Its runs, timed or not, include those on the perfect crystal, and any on an element, but not those behind its hull of competing phases."]}}